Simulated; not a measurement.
{"material": "ZrVSi on α-Ga₂O₃(0001)", "family": "contacts to zinc oxide and gallium oxide", "design": {"semiconductor": "alpha-Ga2O3", "face": "(0001)", "contact": "ZrVSi"}, "name": "ZrVSi on α-Ga₂O₃(0001)", "semiconductor": "alpha-Ga2O3", "semiconductor_face": "(0001)", "contact": "ZrVSi", "contact_structure": "relaxed from COD 9008332", "contact_space_group": "P4/nmm", "spin": "none, so any magnetic order is left out", "terminating_element": null, "segregated_element": null, "method": "Periodic cells of alternating semiconductor and contact, each with two interfaces and its own orientation of the contact, which takes the strain. The learned potential PET-MAD chose each cell's endings and arrangement. Our DFT code then relaxed all but the semiconductor's middle in r²SCAN (PAW, 480 eV). A barrier joins r²SCAN's Fermi level to the bulk's HSE06 band edges through the electrostatic potential in that middle, with spin–orbit coupling in the valence edge. It and the interface energy are means of the cell's two interfaces. The interface energy is against the bulk semiconductor and the strained contact, whose strain energy is the learned potential's, at the chemical potentials given, which are in the middle of any range that is left free, and against the pure element for any added atoms. That with no reservoir has each cell at the potentials that favour it least, of those that the two crystals allow. A relaxation has settled once its forces are under 0.12 eV/Å and the next step promises under 0.03 eV, or once they are under 0.35 eV/Å and two steps have gained under 0.03 eV.", "check_against_measurements": {"summary": "This method failed its comparison with measurements on such contacts. Against published electron barriers of 28 contacts on ZnO and β-Ga₂O₃, it was 0.57 eV off (root mean square), and 0.28 eV too low on average. The difference between two contacts was 0.75 eV off, which is worse than the 0.25 eV of predicting none, as it makes barriers vary with the metal far more than measured ones do. Compounds and interface energies are unchecked. That comparison came before the search was made to favour stoichiometric faces, and a rerun of most of its cases was still worse than predicting none. The calculated gaps of ZnO and β-Ga₂O₃ are only 2.50 and 4.19 eV, against a measured 3.35 (as quoted in Allen's thesis, University of Canterbury, 2008) and 4.88 (as quoted by Mock et al., Physical Review B 96, 245205, 2017), so hole barriers are probably too low. So these values are this method's, and aren't known to be a real contact's.", "properties": {}}, "notes": ["every interface is clean and at 0 K; the search lets the outer 3 to 4 Å of each crystal mix, which for a reactive metal can take up most or all of the contact, as that may be only 11 Å thick", "the search is short and can miss the lowest arrangement, and the barriers have no image lowering or band bending", "the k-mesh is shifted to leave out the zone's centre, so states at a band's very edge aren't sampled; a negative barrier means that the Fermi level lies in the band, and its size is rough", "VASP supplied the band edges' small steps from the k-mesh to the true extrema, and the spin–orbit shift", "in choosing the cells, any more or less O than a stoichiometric face has was priced at whichever end of the semiconductor's range of chemical potentials favours it least"], "caution": "Some of these results are doubtful; see the notes after them.", "electron_barrier_eV": -0.08, "hole_barrier_eV": 4.7, "hse06_band_gap_eV": 4.62, "interface_energy_J_per_m2": -2.96, "interface_energy_with_no_reservoir_J_per_m2": 1.2, "values_are": "means over the cells", "cells_without_a_result": 0, "barrier_standard_error_eV": 0.27, "barrier_standard_error_is": "from the 0.27 eV by which such a contact's cells usually scatter", "chemical_potentials_against_the_elements_eV": {"Ga": -2.59, "O": -1.72, "Zr": -0.81, "V": -0.81, "Si": -0.81}, "cells": [{"contact_face": "(001)", "contact_strains_percent": [-0.4, -4.2], "area_angstrom2": 64.5, "formula": "Ga60O100Si20V20Zr30", "electron_barrier_eV": -0.08, "hole_barrier_eV": 4.7, "interface_energy_J_per_m2": -2.96, "rough_electron_barriers_at_the_semiconductors_upper_and_lower_faces_from_the_field_in_its_middle_eV": [-0.32, 0.16], "k_mesh": [6, 2, 1], "largest_force_eV_per_angstrom": 0.093, "relaxation_settled": true, "thickest_mixed_layer_angstrom": 3.0, "contact_atoms": 70, "contact_atoms_over_3.6_angstrom_from_the_semiconductors": 41, "structure_from_the_learned_potential": {"lattice_angstrom": [[4.984, 0.0, 0.0], [-2.492, 12.95, 0.0], [1.362, -0.744, 42.848]], "species": ["Si", "Si", "Si", "Si", "Si", "Zr", "Zr", "Zr", "Zr", "Zr", "O", "O", "O", "Ga", "O", "O", "O", "O", "Zr", "Zr", "Zr", "Zr", "O", "O", "Ga", "Ga", "O", "Ga", "Ga", "Ga", "O", "O", "O", "O", "O", "O", "O", "O", "Ga", "Ga", "Ga", "Ga", "Ga", "Ga", "O", "O", "O", "O", "O", "O", "O", "O", "O", "Ga", "Ga", "Ga", "Ga", "Ga", "Ga", "O", "O", "O", "O", "O", "O", "O", "O", "O", "Ga", "Ga", "Ga", "Ga", "Ga", "Ga", "O", "O", "O", "O", "O", "O", "O", "O", "O", "Ga", "Ga", "Ga", "Ga", "Ga", "Ga", "O", "O", "O", "O", "O", "O", "O", "O", "O", "Ga", "Ga", "Ga", "Ga", "Ga", "Ga", "O", "O", "O", "O", "O", "O", "O", "O", "O", "Ga", "Ga", "Ga", "Ga", "Ga", "Ga", "O", "O", "O", "O", "O", "O", "O", "O", "O", "Ga", "Ga", "Ga", "Ga", "Ga", "Ga", "O", "O", "O", "O", "O", "O", "O", "O", "O", "Ga", "Ga", "Ga", "Ga", "Ga", "Ga", "O", "O", "O", "O", "O", "O", "O", "O", "O", "Ga", "Ga", "Ga", "Ga", "Ga", "Zr", "O", "O", "O", "O", "Ga", "O", "Zr", "Zr", "O", "Zr", "Zr", "Zr", "O", "O", "O", "O", "Zr", "Zr", "Zr", "Zr", "Zr", "Si", "Si", "Si", "Si", "Si", "V", "V", "V", "V", "V", "V", "V", "V", "V", "V", "Si", "Si", "Si", "Si", "Si", "Zr", "Zr", "Zr", "Zr", "Zr", "Zr", "Zr", "Zr", "Zr", "Zr", "Si", "Si", "Si", "Si", "Si", "V", "V", "V", "V", "V", "V", "V", "V", "V", "V"], "cartesian_positions_angstrom": [[3.156, 2.48, -15.984], [-1.715, 12.756, -15.917], [0.601, 4.881, -15.903], [3.1, 7.694, -15.874], [0.699, 10.233, -15.765], [-1.781, 10.256, -14.952], [0.678, 2.288, -14.961], [3.092, 5.074, -14.868], [0.622, 7.474, -14.8], [0.782, 12.931, -14.69], [4.365, 1.476, -13.409], [-0.7, 6.32, -13.392], [1.842, 6.064, -13.35], [3.006, 2.851, -13.316], [1.923, 1.129, -13.185], [-1.377, 9.62, -13.004], [1.037, 8.461, -12.908], [1.82, 12.0, -12.876], [0.493, 4.664, -12.768], [0.509, 10.429, -12.63], [2.931, 7.705, -12.588], [0.481, 0.526, -11.9], [0.542, 2.97, -11.55], [-0.634, 11.792, -11.369], [2.338, 9.919, -10.379], [0.054, 5.758, -10.272], [4.559, 1.061, -9.924], [2.559, 7.17, -9.826], [0.236, 2.802, -9.726], [-0.068, 11.562, -9.588], [-0.983, 9.984, -9.126], [-0.671, 4.321, -9.072], [1.726, 11.37, -9.088], [1.603, 5.736, -8.959], [1.91, 2.769, -8.962], [-0.696, 7.002, -8.919], [1.733, 8.71, -8.894], [1.76, 0.129, -8.896], [2.478, 12.943, -8.238], [2.59, 4.298, -8.127], [-0.007, 8.611, -8.101], [2.376, 1.452, -7.599], [2.477, 10.031, -7.502], [0.077, 5.759, -7.446], [3.476, 0.028, -6.88], [0.662, 1.338, -6.834], [3.285, 2.955, -6.793], [0.724, 9.98, -6.786], [-1.493, 8.614, -6.751], [3.292, 5.598, -6.75], [-1.748, 11.614, -6.798], [1.006, 4.295, -6.725], [0.793, 7.336, -6.705], [2.522, 7.176, -5.876], [-0.013, 11.538, -5.913], [-0.018, 2.876, -5.881], [2.484, 4.303, -5.286], [0.011, 8.644, -5.265], [4.968, 0.007, -5.348], [-0.759, 4.185, -4.507], [1.738, 5.882, -4.505], [-0.973, 7.189, -4.508], [1.752, 8.52, -4.51], [-0.762, 10.215, -4.511], [1.508, 11.516, -4.544], [-0.756, 12.845, -4.57], [4.217, 1.558, -4.519], [1.511, 2.856, -4.52], [0.0, 5.755, -3.657], [2.492, 10.072, -3.657], [2.492, 1.439, -3.657], [2.492, 7.194, -3.064], [0.0, 11.511, -3.064], [0.0, 2.878, -3.064], [3.249, 8.761, -2.24], [0.757, 7.066, -2.24], [3.471, 5.755, -2.24], [3.249, 0.128, -2.24], [-1.736, 11.382, -2.24], [0.979, 10.072, -2.24], [0.757, 4.445, -2.24], [3.249, 2.75, -2.24], [0.979, 1.439, -2.24], [0.0, 8.633, -1.417], [0.0, 0.0, -1.417], [2.492, 4.316, -1.417], [0.0, 5.755, -0.823], [2.492, 10.072, -0.823], [2.492, 1.439, -0.823], [1.736, 5.627, 0.0], [-0.757, 7.322, 0.0], [1.513, 8.633, 0.0], [-0.757, 9.944, 0.0], [1.736, 11.639, 0.0], [-0.979, 12.95, 0.0], [4.228, 1.311, 0.0], [1.736, 3.006, 0.0], [4.005, 4.316, 0.0], [2.492, 7.194, 0.823], [0.0, 11.511, 0.823], [0.0, 2.878, 0.823], [0.0, 8.633, 1.417], [2.492, 12.95, 1.417], [2.492, 4.316, 1.417], [0.757, 10.2, 2.24], [3.249, 8.505, 2.24], [0.979, 7.194, 2.24], [0.757, 1.567, 2.24], [0.757, 12.821, 2.24], [-1.513, 11.511, 2.24], [3.249, 5.884, 2.24], [0.757, 4.188, 2.24], [3.471, 2.878, 2.24], [2.492, 10.072, 3.064], [2.492, 1.439, 3.064], [0.0, 5.755, 3.064], [2.492, 7.194, 3.657], [0.0, 11.511, 3.657], [0.0, 2.878, 3.657], [-0.758, 7.07, 4.548], [1.747, 8.745, 4.543], [-0.961, 10.078, 4.545], [1.73, 11.378, 4.529], [1.741, 0.126, 4.525], [4.008, 1.451, 4.539], [1.724, 2.744, 4.516], [-0.751, 4.452, 4.51], [1.508, 5.768, 4.532], [0.01, 8.628, 5.329], [2.494, 12.957, 5.292], [2.494, 4.314, 5.218], [2.508, 10.061, 5.884], [2.483, 1.449, 5.894], [-0.011, 5.767, 5.915], [3.213, 5.698, 6.768], [-1.754, 11.646, 6.764], [0.95, 12.929, 6.776], [3.244, 3.016, 6.766], [-1.488, 8.67, 6.818], [0.81, 9.911, 6.798], [0.87, 4.306, 6.784], [0.798, 1.319, 6.826], [0.767, 7.305, 6.858], [-0.013, 11.46, 7.462], [2.508, 7.269, 7.613], [-0.039, 2.863, 7.722], [2.426, 4.383, 7.947], [2.489, 12.909, 8.123], [0.04, 8.646, 8.214], [4.267, 1.499, 8.937], [-0.757, 10.261, 8.963], [-0.963, 7.196, 9.039], [1.514, 3.04, 9.042], [-0.772, 12.852, 9.116], [1.58, 11.538, 9.124], [3.903, 4.22, 9.197], [1.71, 8.489, 9.188], [1.636, 5.674, 9.19], [2.505, 1.535, 9.371], [-0.132, 5.685, 9.832], [2.498, 10.108, 10.031], [-0.036, 11.472, 10.266], [2.743, 7.286, 10.575], [2.258, 4.238, 10.905], [-1.498, 8.931, 11.129], [2.77, 2.056, 11.162], [1.053, 10.541, 11.493], [-1.435, 11.416, 11.515], [-0.315, 2.24, 11.669], [0.636, 5.566, 11.626], [-0.536, 9.599, 12.815], [2.113, 11.858, 12.942], [2.201, 4.216, 13.075], [2.003, 1.916, 13.161], [1.973, 6.564, 13.161], [-0.428, 4.429, 13.216], [0.785, 8.187, 13.512], [3.233, 0.297, 13.519], [3.274, 8.099, 13.679], [0.803, 0.362, 13.792], [2.053, 9.389, 15.047], [4.496, 1.591, 15.116], [-0.427, 12.09, 15.124], [-0.474, 6.976, 15.13], [2.017, 4.283, 15.305], [-0.482, 4.282, 16.087], [-0.43, 9.539, 16.148], [2.053, 11.944, 16.164], [2.021, 1.754, 16.173], [2.013, 6.808, 16.181], [3.282, 8.162, 17.861], [0.744, 5.562, 17.907], [0.789, 0.378, 17.866], [0.821, 10.741, 17.908], [3.265, 2.994, 17.901], [0.783, 8.165, 17.884], [3.261, 5.562, 17.911], [3.284, 0.386, 17.858], [-1.67, 10.737, 17.906], [0.747, 2.991, 17.894], [2.055, 9.439, 19.692], [-0.479, 6.871, 19.692], [4.518, 1.676, 19.676], [-0.432, 12.05, 19.682], [2.001, 4.272, 19.697], [2.012, 6.863, 20.542], [-0.492, 4.277, 20.534], [2.062, 12.036, 20.522], [-0.44, 9.456, 20.534], [2.027, 1.682, 20.52], [2.054, 9.447, 22.592], [-0.492, 6.875, 22.599], [4.526, 1.687, 22.568], [-0.41, 12.036, 22.573], [1.988, 4.275, 22.584], [1.996, 6.86, 23.462], [-0.509, 4.299, 23.426], [2.09, 12.036, 23.416], [-0.436, 9.456, 23.443], [2.036, 1.669, 23.397], [3.239, 8.2, 25.236], [0.715, 5.565, 25.26], [0.838, 0.376, 25.214], [0.876, 10.722, 25.218], [3.232, 2.985, 25.176], [0.781, 8.171, 25.264], [3.205, 5.575, 25.265], [3.326, 0.373, 25.179], [-1.652, 10.754, 25.24], [0.749, 2.974, 25.152]]}, "structure_relaxed_in_r2scan": {"lattice_angstrom": [[4.984, 0.0, 0.0], [-2.492, 12.95, 0.0], [1.41, -0.798, 42.873]], "species": ["Si", "Si", "Si", "Si", "Si", "Zr", "Zr", "Zr", "Zr", "Zr", "O", "O", "O", "Ga", "O", "O", "O", "O", "Zr", "Zr", "Zr", "Zr", "O", "O", "Ga", "Ga", "O", "Ga", "Ga", "Ga", "O", "O", "O", "O", "O", "O", "O", "O", "Ga", "Ga", "Ga", "Ga", "Ga", "Ga", "O", "O", "O", "O", "O", "O", "O", "O", "O", "Ga", "Ga", "Ga", "Ga", "Ga", "Ga", "O", "O", "O", "O", "O", "O", "O", "O", "O", "Ga", "Ga", "Ga", "Ga", "Ga", "Ga", "O", "O", "O", "O", "O", "O", "O", "O", "O", "Ga", "Ga", "Ga", "Ga", "Ga", "Ga", "O", "O", "O", "O", "O", "O", "O", "O", "O", "Ga", "Ga", "Ga", "Ga", "Ga", "Ga", "O", "O", "O", "O", "O", "O", "O", "O", "O", "Ga", "Ga", "Ga", "Ga", "Ga", "Ga", "O", "O", "O", "O", "O", "O", "O", "O", "O", "Ga", "Ga", "Ga", "Ga", "Ga", "Ga", "O", "O", "O", "O", "O", "O", "O", "O", "O", "Ga", "Ga", "Ga", "Ga", "Ga", "Ga", "O", "O", "O", "O", "O", "O", "O", "O", "O", "Ga", "Ga", "Ga", "Ga", "Ga", "Zr", "O", "O", "O", "O", "Ga", "O", "Zr", "Zr", "O", "Zr", "Zr", "Zr", "O", "O", "O", "O", "Zr", "Zr", "Zr", "Zr", "Zr", "Si", "Si", "Si", "Si", "Si", "V", "V", "V", "V", "V", "V", "V", "V", "V", "V", "Si", "Si", "Si", "Si", "Si", "Zr", "Zr", "Zr", "Zr", "Zr", "Zr", "Zr", "Zr", "Zr", "Zr", "Si", "Si", "Si", "Si", "Si", "V", "V", "V", "V", "V", "V", "V", "V", "V", "V"], "cartesian_positions_angstrom": [[3.116, 2.542, -16.013], [-1.789, 12.819, -15.948], [0.584, 4.957, -15.972], [3.081, 7.748, -15.924], [0.645, 10.28, -15.84], [-1.836, 10.328, -14.961], [0.636, 2.368, -14.972], [3.083, 5.102, -14.905], [0.591, 7.522, -14.844], [0.714, 12.959, -14.74], [4.327, 1.474, -13.455], [-0.697, 6.372, -13.419], [1.811, 6.146, -13.47], [3.006, 2.908, -13.289], [1.894, 1.172, -13.216], [-1.365, 9.582, -13.064], [1.07, 8.53, -12.93], [1.806, 11.982, -12.917], [0.492, 4.714, -12.8], [0.427, 10.487, -12.631], [2.895, 7.698, -12.577], [0.454, 0.528, -12.008], [0.525, 3.007, -11.563], [-0.688, 11.818, -11.348], [2.3, 9.824, -10.422], [0.003, 5.789, -10.287], [4.584, 1.062, -9.879], [2.539, 7.152, -9.813], [0.238, 2.809, -9.766], [-0.043, 11.524, -9.617], [-0.994, 10.003, -9.007], [-0.664, 4.314, -9.019], [1.731, 11.356, -8.994], [1.58, 5.721, -8.892], [1.885, 2.754, -8.921], [-0.709, 7.006, -8.883], [1.709, 8.687, -8.851], [1.805, 0.064, -8.809], [2.492, 12.946, -8.276], [2.597, 4.284, -8.138], [-0.017, 8.615, -8.083], [2.377, 1.432, -7.592], [2.484, 10.059, -7.544], [0.087, 5.739, -7.476], [3.491, 0.039, -6.805], [0.676, 1.33, -6.789], [3.275, 2.948, -6.756], [0.749, 9.958, -6.711], [-1.498, 8.626, -6.705], [3.301, 5.586, -6.711], [-1.749, 11.609, -6.714], [1.0, 4.294, -6.668], [0.778, 7.314, -6.655], [2.524, 7.175, -5.889], [-0.005, 11.537, -5.917], [-0.016, 2.868, -5.882], [2.485, 4.304, -5.298], [0.015, 8.646, -5.273], [4.972, -0.004, -5.362], [-0.765, 4.18, -4.472], [1.746, 5.878, -4.47], [-0.975, 7.194, -4.474], [1.747, 8.508, -4.468], [-0.755, 10.205, -4.464], [1.504, 11.522, -4.493], [-0.759, 12.839, -4.523], [4.23, 1.557, -4.483], [1.515, 2.864, -4.482], [0.0, 5.755, -3.657], [2.492, 10.072, -3.657], [2.492, 1.439, -3.657], [2.492, 7.194, -3.064], [0.0, 11.511, -3.064], [0.0, 2.878, -3.064], [3.249, 8.761, -2.24], [0.757, 7.066, -2.24], [3.471, 5.755, -2.24], [3.249, 0.128, -2.24], [-1.736, 11.382, -2.24], [0.979, 10.072, -2.24], [0.757, 4.445, -2.24], [3.249, 2.75, -2.24], [0.979, 1.439, -2.24], [0.0, 8.633, -1.417], [0.0, 0.0, -1.417], [2.492, 4.316, -1.417], [0.0, 5.755, -0.823], [2.492, 10.072, -0.823], [2.492, 1.439, -0.823], [1.736, 5.627, 0.0], [-0.757, 7.322, 0.0], [1.513, 8.633, 0.0], [-0.757, 9.944, 0.0], [1.736, 11.639, 0.0], [-0.979, 12.95, 0.0], [4.228, 1.311, 0.0], [1.736, 3.006, 0.0], [4.005, 4.316, 0.0], [2.492, 7.194, 0.823], [0.0, 11.511, 0.823], [0.0, 2.878, 0.823], [0.0, 8.633, 1.417], [2.492, 12.95, 1.417], [2.492, 4.316, 1.417], [0.757, 10.2, 2.24], [3.249, 8.505, 2.24], [0.979, 7.194, 2.24], [0.757, 1.567, 2.24], [0.757, 12.821, 2.24], [-1.513, 11.511, 2.24], [3.249, 5.884, 2.24], [0.757, 4.188, 2.24], [3.471, 2.878, 2.24], [2.492, 10.072, 3.064], [2.492, 1.439, 3.064], [0.0, 5.755, 3.064], [2.492, 7.194, 3.657], [0.0, 11.511, 3.657], [0.0, 2.878, 3.657], [-0.753, 7.075, 4.518], [1.741, 8.748, 4.501], [-0.968, 10.068, 4.504], [1.738, 11.379, 4.482], [1.727, 0.13, 4.481], [3.996, 1.442, 4.483], [1.722, 2.743, 4.462], [-0.768, 4.461, 4.465], [1.498, 5.761, 4.484], [0.013, 8.631, 5.356], [2.483, 12.962, 5.296], [2.48, 4.309, 5.22], [2.512, 10.056, 5.891], [2.464, 1.441, 5.895], [-0.04, 5.777, 5.932], [3.165, 5.702, 6.722], [-1.738, 11.646, 6.72], [0.949, 12.912, 6.707], [3.21, 3.022, 6.672], [-1.494, 8.655, 6.78], [0.8, 9.909, 6.731], [0.852, 4.293, 6.714], [0.756, 1.319, 6.762], [0.762, 7.302, 6.834], [0.005, 11.447, 7.46], [2.502, 7.278, 7.659], [-0.1, 2.891, 7.735], [2.358, 4.387, 7.924], [2.499, 12.905, 8.107], [0.013, 8.602, 8.265], [4.229, 1.473, 8.879], [-0.736, 10.264, 8.914], [-1.011, 7.15, 9.022], [1.493, 2.989, 8.979], [-0.746, 12.842, 9.04], [1.587, 11.516, 9.043], [3.906, 4.146, 8.996], [1.717, 8.52, 9.116], [1.529, 5.596, 9.206], [2.49, 1.521, 9.408], [-0.279, 5.566, 10.013], [2.529, 10.12, 10.046], [0.002, 11.47, 10.237], [2.721, 7.349, 10.651], [2.267, 4.259, 10.83], [-1.373, 8.951, 11.068], [2.793, 2.129, 11.156], [1.122, 10.544, 11.439], [-1.386, 11.418, 11.455], [-0.247, 1.912, 11.561], [0.778, 5.52, 11.724], [-0.483, 9.594, 12.813], [2.136, 11.91, 12.878], [2.397, 4.187, 13.007], [2.034, 1.941, 13.174], [1.983, 6.564, 13.156], [-0.393, 4.37, 13.174], [0.823, 8.22, 13.556], [3.273, 0.337, 13.58], [3.293, 8.162, 13.687], [0.836, 0.386, 13.786], [2.064, 9.414, 15.08], [4.526, 1.611, 15.129], [-0.413, 12.1, 15.131], [-0.464, 6.997, 15.129], [2.064, 4.298, 15.27], [-0.441, 4.294, 16.081], [-0.422, 9.565, 16.182], [2.063, 11.951, 16.19], [2.051, 1.771, 16.199], [2.027, 6.823, 16.207], [3.294, 8.176, 17.868], [0.771, 5.568, 17.907], [0.808, 0.4, 17.87], [0.818, 10.758, 17.936], [3.306, 3.015, 17.902], [0.794, 8.178, 17.889], [3.294, 5.567, 17.904], [3.294, 0.398, 17.872], [-1.675, 10.758, 17.931], [0.785, 3.013, 17.902], [2.056, 9.45, 19.684], [-0.461, 6.884, 19.676], [4.538, 1.688, 19.663], [-0.436, 12.068, 19.68], [2.034, 4.289, 19.686], [2.03, 6.876, 20.548], [-0.46, 4.288, 20.534], [2.057, 12.048, 20.528], [-0.439, 9.468, 20.534], [2.045, 1.696, 20.528], [2.052, 9.46, 22.58], [-0.47, 6.882, 22.577], [4.535, 1.694, 22.558], [-0.424, 12.052, 22.564], [2.018, 4.286, 22.568], [2.018, 6.872, 23.445], [-0.479, 4.304, 23.426], [2.071, 12.047, 23.425], [-0.441, 9.469, 23.436], [2.042, 1.681, 23.399], [3.264, 8.186, 25.215], [0.754, 5.581, 25.24], [0.833, 0.38, 25.206], [0.836, 10.753, 25.217], [3.263, 2.985, 25.165], [0.8, 8.188, 25.23], [3.24, 5.58, 25.252], [3.314, 0.389, 25.183], [-1.68, 10.753, 25.224], [0.769, 2.984, 25.147]]}}], "notes_on_the_results": {"notes": ["in cell 1 one or more of the contact's atoms have at least four O neighbours, as in their oxide, which the mixed layer's thickness can miss; the barrier is that of this reacted interface", "in cell 1 the two interfaces together hold much more O than the semiconductor's formula gives, as the search could add and remove atoms; a real contact with less O to draw on could have another barrier", "at electron barriers under 0.27 eV the Fermi level is inside r²SCAN's own conduction band, whose electrons may hold the barrier up", "in its cell the two crystals have mixed, so the interface isn't abrupt: the barrier there is that of the mixed layer found, and not of the contact's own crystal and face, and the interface energy includes the heat of that reaction, as far as this thin cell and short search let it go", "the search could add or remove atoms at the chemical potentials given, as if from a reservoir, and the interface energy includes what that gained; had the two crystals been their only source, with pure elements left over, the same cells would give 1.20 J/m², or less if those elements reacted in turn"]}, "run_times": ["structure search with the learned potential PET-MAD (230 atoms): 1,765 s on 16 vCPUs (AMD EPYC).", "r²SCAN relaxation in our DFT code (230 atoms): 745 s on 16 vCPUs (AMD EPYC).", "r²SCAN single point in our DFT code (230 atoms): 1,304 s on 16 vCPUs (AMD EPYC)."]}